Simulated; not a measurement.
{"formula": "LaPt2Zn4", "space_group": "P4_2/mnm", "property": "optical response and colour of a metal", "method": {"name": "r²SCAN", "program": "dft", "known_error": "In our tests on 21 metals, its reflectance near 633 nm missed the measured one by 4 percentage points in the median, but by 19 to 28 in copper, TiN and AuAl₂, and in an earlier test by 38 in VN."}, "notes": ["The spectrum is that of independent particles, without local fields or spin–orbit coupling. The free electrons' damping isn't calculated, but taken as 0.1 eV. The transitions between bands are smeared by 0.1 eV, and their lifetimes, which would smooth peaks and dips, are left out.", "A reflectance is a flat surface's at normal incidence, and the colour is that of its mirror reflection in daylight. They and ε are means over polarisations. The film is free-standing and has that mean ε, and the sunlight is AM1.5G. The sphere is far smaller than the wavelength, and a value for a range is a mean over photon energy. The dip is the lowest clear local minimum from 390 to 750 nm, and its place is only rough.", "r²SCAN misplaces the f levels of La, so the transitions from or to them are unreliable.", "The lowest plasmon is taken as the first energy at which ε₁ rises through zero with an ε₂ under 2, or under 5 if that zero is sharp. The strongest peak of energy loss can lie far higher. Over 8 eV ε₁ often grazes zero, so the plasmon can be many eV wide, and another zero could have counted. Its energy hasn't been tested against measurement."], "values": {"unscreened_plasma_energy_of_free_electrons_eV": 4.66, "least_unscreened_plasma_energy_over_polarisations_eV": 4.3, "polarisation_of_plasmon_and_onset": "along c", "lowest_plasmon_eV": 12.13, "interband_onset_eV": null, "reflectance_percent": {"450 nm": 50, "550 nm": 53, "633 nm": 62, "650 nm": 62}, "permittivity_at_633_nm": {"ε1": -8.1, "ε2": 19}, "dip_in_reflectance": {"wavelength_nm": 720, "reflectance_percent": 58}, "interband_ε2": {"0.5 eV": 66, "0.75 eV": 44, "1 eV": 35, "1.25 eV": 26, "1.5 eV": 22, "2 eV": 17, "3 eV": 13, "5 eV": 6.1}, "plasmonic_quality_−ε1/ε2_at_633_nm": 0.42, "colour_CIELAB": {"L*": 79, "a*": 4, "b*": 5, "C*": 7}, "sunlight_absorbed_by_an_opaque_piece_percent": 39, "daylight_through_a_10_nm_film_percent": 29, "width_of_hyperbolic_range_eV": 0.0, "absorption_of_a_small_sphere_in_water_um2_per_um3": {"400 to 700 nm": 18, "700 to 1350 nm": 5.3}, "mean_interband_ε2_from_800_to_2500_nm": 36}, "structure": {"cell": {"a": 7.629, "c": 4.227}, "sites": [["La", "2a", 0, 0, 0], ["Pt", "4f", 0.2792, 0.2792, 0], ["Zn", "8i", 0.1485, 0.592, 0]], "relaxed_in": "r²SCAN", "starting_structure": "a calculated one from the Alexandria database"}, "ground_state": {"method": "r²SCAN", "program": "dft", "energy_above_hull_meV_per_atom": 0, "magnetic_order": "none"}, "notes_on_the_results": {"notes": ["The free electrons' plasma energy is 4.66 eV (4.3 across c and 5.3 along c). The plasmon is given for light polarised along c, where the crystal conducts best. With the transitions between bands, the lowest plasmon lies at 12.13 eV, where that polarisation's ε₁ rises through zero and ε₂, with the free electrons' part, is 1.4.", "For light polarised along c, the ε₂ of the transitions between bands is already over 1 at 0.3 eV, the lowest energy that is looked at, so no onset is given. A clear window, in which it stays under 1 just above the plasmon, is looked for only where the plasmon lies under 5 eV.", "At 633 nm, depending on the polarisation, it reflects 60% across c and 67% along c, a contrast of 7 points.", "The absorption of a small sphere of it in water has no strong, clear peak between 0.5 and 5 eV, but rises to 86 μm² per μm³ by 5 eV. The sphere's plasmon needs ε₁ near −3.5 and a small ε₂.", "From 2.49 eV to 3.12 eV, ε₁ is negative for one polarisation and positive for another. But to count as hyperbolic it has to be larger in size than ε₂ in both, and no such range is 0.05 eV wide. Within that stretch it comes nearest at 2.88 eV, where ε is 1.9 + 14i across c and −4.4 + 9.4i along c."]}, "run_times": {"this_property": ["r²SCAN single point with independent-particle optics (14 atoms, 224 k-points, 112-point k-mesh for the optics, 214 bands, k·p interpolation between the k-points): 3.0 min on 4 vCPUs (AMD EPYC)."]}}